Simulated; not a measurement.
{"step": "SiH2N(C(CH3)(NCH3))(CH3)* → Me-amd* + SiH2*", "abbreviations": {"Me-amd": "N,N'-dimethylacetamidinate, C4H9N2"}, "face": "Cu(111)", "about": "Part of a network of reactions for the thermal atomic layer deposition of Cu on itself. The slab was cut from the crystal at rev-vdW-DF2's lattice (a = 3.608 Å), and is 6.2 Å thick, with its lowest 50% of atoms held. In rev-vdW-DF2's tests of this slab with Cl, CO and an adatom, a finer k-mesh than the energies' moved an energy of adsorption by up to 0.02 eV (1.4%), a wider cell (where the site was the same) by 0.03 eV (2.2%), and more held layers by 0.04 eV (3.0%), where the percentages are of those energies' mean size.", "method": "Plane-wave PAW DFT in our DFT code. rev-vdW-DF2 made the structures and vibrations, from starts that learned potentials proposed, and r²SCAN+rVV10, optB88-vdW and RPBE are single points on those structures. optB88-vdW is close kin to rev-vdW-DF2, so their agreement shows little, and RPBE has no dispersion, so it binds large fragments too weakly. A star marks what is adsorbed. Each fragment is alone in its cell on a clean face, where a film that grows is crowded and rough. Energies are electronic, with no zero-point energy unless they say so. The slab is Cu64, with its lowest 32 atoms held, in a cell of 0.90 nm² by 25 Å, with a dipole correction. Its k-mesh is 2×2 shifted for structures and 4×4 shifted for energies, which are extrapolated from a Gaussian smearing of 0.2 eV. Each energy had a search for lower electronic states. rev-vdW-DF2's also tested for a magnet, and the other methods have spin only where it found one. Wavenumbers are with the slab held still, so by the reduced mass the stretch of a bond to one of its atoms is too low, by up to about half where that atom is much the lighter. Reactants and products are each at their lowest found, and apart, from runs that aren't among those timed here. Atoms count as bonded within 1.22 times the sum of their covalent radii plus 0.1 Å, and hollows of different stacking aren't told apart.", "search": "The learned potential PET-MAD began 18 scans and 40 guesses with the bonds half made, and refined the lowest, which it also tried at 24 other places. Another learned potential climbed from 32 copies of the lowest tops. DFT tried 3 of the lowest paths, and a lower one may exist. Moves between sites and conformers are taken to be faster than the step. One calculator jumped between all these structures, which is the likely cause of any warning on its trajectory's energy.", "known_errors": ["Against 15 barriers of small molecules on Ru, Rh, Ir and NiAl, derived from measurements (three are those of functionals that match molecular beams, one of them RPBE), the mean absolute error was 0.41 eV (46% of the mean size) in rev-vdW-DF2, 0.50 (55%) in r²SCAN+rVV10, 0.35 (39%) in optB88-vdW and 0.16 (18%) in RPBE. On average rev-vdW-DF2 put the 7 from the gas 0.56 eV (77%) too low, the 5 splittings on the surface 0.29 eV (31%) too low and the 3 recombinations 0.28 eV (22%) too high. In rev-vdW-DF2, 29 differences between them of over 0.2 eV (0.87 on average) were 58% off, and 86% had the right sign. So rev-vdW-DF2 missed our pass mark (0.2 eV and 25%, with differences under 50% off and 85% right in sign). RPBE met it. Trends between faces are barely tested. No measured case had a halogen, a precursor or a large ligand, or was on Mo or a silicide.", "A random 162 steps were searched again on PET-MAD alone, about three times as hard and from another seed. In rev-vdW-DF2 its top was over 0.1 eV lower (about 14% of a typical barrier) in 24, and that much higher in 11. Only 10 of the lower ones were converged saddles that lead to the products, and those were at most 0.5 eV lower.", "As a test of the program alone, VASP made r²SCAN+rVV10 single points on the same structures for 1099 steps of smaller fragments without spin. Its barriers differed from our DFT code's by a mean 0.004 eV (0.6% of their mean size), and by at most 0.03."], "outcome": "The top is a saddle that was converged on DFT's forces, with a negative curvature along its mode. DFT relaxations from its two sides gave the structures before and after it. Those could stop at 0.05 eV/Å, so either may be a shelf and no true minimum.", "top_above_the_reactants_eV": {"rev-vdW-DF2": 0.75, "r²SCAN+rVV10": 0.68, "optB88-vdW": 0.82, "RPBE": 0.88, "range": "0.20 eV, 26% of their mean size (0.14 eV without RPBE)"}, "reaction_energy_eV": {"rev-vdW-DF2": 0.59, "r²SCAN+rVV10": 0.43, "optB88-vdW": 0.68, "RPBE": 0.58, "range": "0.25 eV, 44% of their mean size (0.25 eV without RPBE)", "signs": "agree"}, "rates": {"about": "By transition-state theory, at kT/h over the highest in free energy of the top and the two sides, with no tunnelling, diffusion or count of equivalent paths. Where two fragments meet, a constant is per site, and is to be multiplied by both coverages. The adsorbate's atoms vibrate harmonically on a rigid slab, with imaginary modes and those under 50 cm⁻¹ raised to that, which understates the entropy of what is loosely bound.", "°C": [200, 300, 400], "forward": {"rev-vdW-DF2_zero_point_change_to_the_top_eV": -0.06, "rev-vdW-DF2_prefactor_over_the_top_at_300_°C_per_s": "1.6e+12", "log10_rate_constant_per_s": {"rev-vdW-DF2": [4.8, 6.1, 7.0], "r²SCAN+rVV10": [5.6, 6.8, 7.6], "optB88-vdW": [4.0, 5.5, 6.5], "RPBE": [3.4, 5.0, 6.1], "range": [2.2, 1.8, 1.5], "range_without_RPBE": [1.6, 1.3, 1.1]}}, "backward": {"rev-vdW-DF2_zero_point_change_to_the_top_eV": 0.01, "rev-vdW-DF2_prefactor_over_the_top_at_300_°C_per_s": "9.8e+11", "log10_rate_constant_per_s": {"rev-vdW-DF2": [10.2, 10.5, 10.7], "r²SCAN+rVV10": [9.3, 9.7, 10.1], "optB88-vdW": [10.3, 10.6, 10.8], "RPBE": [8.7, 9.3, 9.7], "range": [1.6, 1.3, 1.1], "range_without_RPBE": [1.0, 0.9, 0.7]}}}, "in_rev-vdW-DF2": {"apart": {"SiH2N(C(CH3)(NCH3))(CH3)*": "N to 1 Cu; Si to 3 Cu", "Me-amd*": "N to 1 Cu (×2)", "SiH2*": "Si to 3 Cu; H to 1 Cu"}, "along_the_path": {"before": {"eV_against_the_top_on_the_structures_mesh": -0.72, "parting_N11–Si16_Å": 1.82, "bonded": "N to 1 Cu; Si to 3 Cu"}, "top": {"eV_against_the_top_on_the_structures_mesh": 0.0, "parting_N11–Si16_Å": 2.75, "bonded": "N to 1 Cu (×2); Si to 3 Cu; H to 1 Cu"}, "after": {"eV_against_the_top_on_the_structures_mesh": -0.08, "parting_N11–Si16_Å": 3.56, "bonded": "N to 1 Cu (×2); Si to 3 Cu; H to 1 Cu"}}, "at_the_top": {"bonds_to_the_slab_Å": {"N5–Cu(s)": [1.99], "N11–Cu(s)": [2.01], "Si16–Cu(s)": [2.25, 2.33, 2.4], "H17–Cu(s)": [1.78]}, "own_bonds_Å": {"C1–N5": 1.46, "N5–C6": 1.33, "C6–C7": 1.51, "C6–N11": 1.35, "N11–C12": 1.46, "Si16–H17": 1.58, "Si16–H18": 1.5}, "bader_charge_e": -0.3, "bader_charges_e": {"C1": 0.33, "N5": -1.1, "C6": 1.01, "C7": 0.01, "N11": -1.1, "C12": 0.32, "Si16": 1.36}, "work_function_eV": {"clean": 5.02, "with_it": 3.75}, "d_band_centre_of_the_bonded_atoms_when_clean_eV": -2.44, "largest_move_of_a_slab_atom_Å": 0.18, "wavenumbers_cm-1": "132i 51 65 81 99 132 175 187 198 214 227 245 280 305 352 391 417 443 521 564 574 598 803 951 1003 1018 1031 1066 1080 1096 1125 1131 1340 1359 1371 1401 1410 1416 1426 1432 1446 1453 1488 1669 2061 2883 2885 2938 2939 2948 2954 2955 3002 3081", "structure_Å": "C1 0.00 0.00 2.90; H2 0.16 -0.98 3.38; H3 0.07 0.80 3.66; H4 0.84 0.15 2.20; N5 -1.26 0.06 2.15; C6 -2.40 0.04 2.83; C7 -2.43 -0.15 4.33; H8 -1.44 -0.34 4.74; H9 -3.08 -1.00 4.59; H10 -2.84 0.74 4.82; N11 -3.58 0.22 2.19; C12 -4.81 -0.01 2.94; H13 -5.66 0.32 2.32; H14 -4.96 -1.09 3.15; H15 -4.85 0.55 3.89; Si16 -3.74 2.93 1.74; H17 -2.20 2.57 1.78; H18 -4.01 3.07 3.22; Cu(s) -1.10 0.18 0.17; Cu(s) -3.70 0.22 0.18; Cu(s) -5.02 2.43 -0.04; Cu(s) -2.26 2.47 0.00; Cu(s) -3.69 4.66 0.07"}}, "run_times": ["a search for a fragment's poses with the learned potential PET-MAD (82 atoms): 1,882 s on 16 vCPUs (Intel Xeon).", "a search for a step's saddles with the learned potential PET-MAD (82 atoms): 673 s on 16 vCPUs (AMD EPYC).", "rev-vdW-DF2 search for a saddle and its ends in our DFT code, with the learned potential PET-MAD choosing the steps (82 atoms): 807 s on 16 vCPUs (AMD EPYC).", "rev-vdW-DF2 relaxation of a slab in our DFT code (64 atoms): 33 s on 16 vCPUs (AMD EPYC).", "rev-vdW-DF2 single point on a slab in our DFT code, with a search for lower electronic states, 3 runs (64 to 82 atoms): 22 to 966 s each on 16 vCPUs (AMD EPYC, Intel Xeon).", "r²SCAN+rVV10 single point on a slab in our DFT code, with a search for lower electronic states, 2 runs (64 to 82 atoms): 208 to 210 s each on 16 vCPUs (AMD EPYC).", "optB88-vdW single point on a slab in our DFT code, with a search for lower electronic states, 2 runs (64 to 82 atoms): 73 to 234 s each on 16 vCPUs (Intel Xeon).", "RPBE single point on a slab in our DFT code, with a search for lower electronic states, 2 runs (64 to 82 atoms): 50 to 61 s each on 16 vCPUs (AMD EPYC).", "searches for saddles and their ends with a learned potential, and not DFT (82 atoms): 26 s on one shared H100.", "rev-vdW-DF2 force constants of an adsorbate by finite differences in our DFT code, 3 runs (82 atoms): 586 to 1,462 s each on 16 vCPUs (AMD EPYC, Intel Xeon)."]}